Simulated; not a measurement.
{"formula": "Y4NiCr3O12", "space_group": "P-1", "property": "band gap and magnetic moments under pressure", "method": {"name": "r²SCAN+U (U = 2.4 eV on Ni and 1 eV on Cr), from cells of slightly less and more volume with the shape and atoms relaxed, at 0 K", "program": "dft", "known_error": "In our tests of r²SCAN on nine mostly stiff crystals without moments, the gap's dE/d ln V was on average 1.0 eV from the measured one and its dE/dP 7 meV per GPa, though a soft crystal's error per GPa can be many times that, and those tests say nothing of a magnet's slopes."}, "notes": ["The remaining notes are on the crystal's structure and ground state.", "In our tests on oxides, the gap in r²SCAN with a U missed measured ones by 0.5 eV on average, and was about as often too wide as too narrow.", "r²SCAN+U can choose the wrong magnetic order, or give one to a crystal that really has none."], "structure": {"cell": {"a": 5.229, "b": 5.537, "c": 7.559, "alpha": 90.14, "beta": 90.08, "gamma": 90.07}, "sites": [["Y", "2i", 0.0172, 0.4274, 0.2495], ["Y", "2i", 0.4836, 0.9336, 0.2505], ["Ni", "1a", 0, 0, 0], ["Cr", "1b", 0, 0, 0.5], ["Cr", "1e", 0.5, 0.5, 0], ["Cr", "1h", 0.5, 0.5, 0.5], ["O", "2i", 0.1075, 0.9632, 0.7473], ["O", "2i", 0.1931, 0.6969, 0.4441], ["O", "2i", 0.203, 0.6828, 0.051], ["O", "2i", 0.3079, 0.1982, 0.4455], ["O", "2i", 0.3217, 0.208, 0.0539], ["O", "2i", 0.3934, 0.4626, 0.7511]], "relaxed_in": "r²SCAN+U (U = 2.4 eV on Ni and 1 eV on Cr)", "starting_structure": "a guess, made by putting other elements into another crystal's structure, and relaxing or resizing it with learned potentials"}, "values": {"gap_slope_with_pressure_meV_per_GPa": -13.5, "gap_slope_with_log_volume_eV": 2.67, "least_direct_gap_slope_with_log_volume_eV": 2.9, "log_moment_slope_with_log_volume": 0.2, "hydrostatic_bulk_modulus_GPa": 198}, "ground_state": {"method": "r²SCAN+U", "program": "dft", "energy_above_hull_meV_per_atom": 4, "band_gap_eV": 0.22, "magnetic_order": "ferrimagnetic"}, "notes_on_the_results": {"notes": ["With 1% less and more volume (steps of 0.01 in ln V), and the shape and atoms relaxed, in the same magnetic order, the pressure changes by +2.02 and −1.94 GPa, which is a bulk modulus of 198 GPa. Each 1% of volume changes a by 0.36%, b by 0.29% and c by 0.35%, and the angles too.", "The r²SCAN+U gap changes by −28 meV when squeezed and by +25 meV when stretched, so dE/d ln V is 2.67 eV and dE/dP is −13.5 meV per GPa.", "The least direct gap changes by −30 meV when squeezed and by +28 meV when stretched, so its dE/d ln V is 2.90 eV and its dE/dP is −14.7 meV per GPa.", "The integral of the spin density's size, which is 0.51 μB per atom, changes by −0.20% when squeezed and by +0.21% when stretched, so d ln m/d ln V is 0.20. The net moment doesn't change."]}, "run_times": {"this_property": ["r²SCAN+U relaxation in a fixed cell, 9 runs (20 atoms, 180 k-points, spin-polarised): from 20 s (1 step) to 4.4 min (5 steps) on 16 vCPUs, summing to 14 min.", "r²SCAN+U single point with band energies, 3 runs (20 atoms, 180 k-points, spin-polarised): from 28 s to 88 s (both of those: bands at 297 k-points) on 16 vCPUs, summing to 3.3 min.", "Together these used 4.6 vCPU-hours."]}}